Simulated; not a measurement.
{"formula": "PrRuO3", "space_group": "Pnma", "property": "effective masses", "method": {"name": "r²SCAN without spin–orbit coupling or phonons, as the bare bands' conductivity masses, averaged over each edge's carriers at 300 K", "program": "Our DFT code and BoltzTraP2 26.3.1", "known_error": "We have no test on magnets, whose masses depend strongly on the functional."}, "notes": ["A carrier's mass is the harmonic mean over directions.", "The distance to the next band is the least at one k-point, among the states within 0.1 eV of the edge.", "Real 4f levels, which are left out, can lie within the gap, and then take the place of a band edge.", "The moments are held in their order, which a real crystal may have lost at 300 K. Another order, even of nearly the same energy, can halve or double a heavy mass.", "Coordinates of k are in the reciprocal axes of the conventional cell.", "The remaining notes are on the crystal's structure and ground state.", "Pr is calculated as trivalent, with its 4f electrons held in the core, so their moment and levels are left out. Its PAW file is pslibrary's, regenerated with an added f projector that was set by agreement with VASP.", "Pr's filled 4f level can really lie above the anions' bands, and narrow the gap greatly.", "r²SCAN can choose the wrong magnetic order, or give one to a crystal that really has none."], "caution": "Some of these results are doubtful; see the notes after them.", "values": {"electron_mass_mₑ": 2.7, "electron_masses_by_direction_mₑ": {"along a": 2.4, "along b": 2.5, "along c": 3.3}, "electron_density_of_states_mass_mₑ": 4.3, "effective_density_of_conduction_states_at_300_K_per_cm3": 2.3e+20, "conduction_bottom_at": "near k = (0.4, 0.5, 0.01)", "distance_to_the_next_conduction_band_of_its_spin_eV": 0.0, "hole_mass_mₑ": 2.5, "hole_masses_by_direction_mₑ": {"along a": 1.7, "along c": 2.0, "along b": 11}, "hole_density_of_states_mass_mₑ": 8.9, "effective_density_of_valence_states_at_300_K_per_cm3": 6.6e+20, "valence_top_at": "near k = (0, 0, 0.25)", "distance_to_the_next_valence_band_of_its_spin_eV": 0.0}, "structure": {"cell": {"a": 6.017, "b": 7.743, "c": 5.332}, "sites": [["Pr", "4c", 0.0731, 0.25, 0.4723], ["Ru", "4a", 0, 0, 0], ["O", "4c", 0.4589, 0.25, 0.6011], ["O", "8d", 0.1953, 0.5472, 0.688]], "relaxed_in": "r²SCAN", "starting_structure": "a calculated one from the Materials Project"}, "ground_state": {"method": "r²SCAN", "program": "our DFT code", "energy_above_hull_meV_per_atom": 49, "magnetic_order_without_4f_moments": "antiferromagnetic"}, "notes_on_the_results": {"notes": ["HSE06 puts the conduction bottom at zone-boundary point k = (0, 0.5, 0), so the electrons' masses may differ from these.", "The gap of these bands, 0.24 eV, is well under HSE06's, 1.64, but HSE06 can overstate the gaps of such compounds, so either may be the nearer.", "The real crystal may be a metal, without these band edges.", "The remaining notes are on the crystal's structure and ground state.", "Against the structure on which the magnetic orders were first compared, the lowest one's relaxation shifts atoms by up to 0.06 Å.", "Without a U, the gap in r²SCAN of a compound with moments on an open d shell can be several times too narrow.", "The ground state leaves out spin–orbit coupling, which is strong on Ru, and can change or remove the moments, and with them the order and any gap."]}, "run_times": {"this_property": ["Our DFT code, r²SCAN single point with band energies, 7 runs (20 atoms, 192 k-points, spin-polarised): from 24 s (bands at 2 k-points) to 50 s (bands at 320 k-points) on 16 vCPUs (AMD EPYC), summing to 4.9 min.", "BoltzTraP2, band interpolation and Boltzmann transport (20 atoms, 14 bands, 728 irreducible k-points): 44 s on 4 vCPUs (AMD EPYC).", "Together these used 81 vCPU-minutes."]}}